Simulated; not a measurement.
{"property": "core-level binding energies and their shifts (XPS)", "surface": "bare NiAl(110)", "species": "Hf(NMe2)4 (tetrakis(dimethylamido)hafnium), adsorbed whole. Its Hf is bonded to 1 Ni of the surface; 2 of its N are each bonded to 1 Al of the surface.", "structure_from": "r²SCAN+rVV10 in our DFT code relaxed it, after a search with a learned potential. It's the lowest structure found in which the adsorbate stays whole, and its reactions, which may lead lower, weren't searched for. In that functional it lies at -2.44 eV from the clean slab and the free adsorbate.", "series": ["Core levels after adsorption of compounds of Hf on bare NiAl(110), changing the ligands", "Core levels after adsorption of the compounds M(NMe2)4 on bare NiAl(110), changing the central atom M", "Core levels after adsorption of Hf(NMe2)4 on bare silicides and aluminides, changing the compound"], "slab": "The slab was cut from the bulk crystal, with 4 atomic layers. The lowest 2 are held at the bulk's places. Here its cell has 32 Ni, 32 Al, Hf, 8 C, 4 N and 24 H in all, on 0.92 nm², which makes 1.08 of the added species per nm².", "definition": "A binding energy is the energy that takes one electron out of that atom's core shell, with the other electrons relaxed and the nuclei held, as in the main line of an X-ray photoelectron spectrum (XPS). It counts from the Fermi level. For a shift from a gas, the clean face's work function is added. A shift is this line less the other, so that a positive one is a higher binding energy. Its initial-state part is the change in the depth of the shell's Kohn–Sham level without a hole, and its final-state part is the rest, which is negative where the hole is better screened. Satellites, multiplets and vibrations are left out.", "method": "Plane-wave PAW DFT in VASP 6.6.1, in r²SCAN, RPBE and PBEsol, all on that one structure, with a cutoff of 450 eV, real-space projectors, Gaussian smearing of 0.15 eV, a Γ-centred 3×3 mesh, and the Coulomb kernel cut off across the vacuum. The PAW files are Ni, Al_GW, Hf_sv_GW, C, N_GW and H. Each energy is the difference of two self-consistent total energies, with and without the hole (ΔSCF). The hole is spherical and has no spin, and the rest of the core is frozen. The runs have no spin. The electron goes to the Fermi level. Our own classical correction, for a charge and its mirror image with the calculated dipole, takes out the repulsion of the hole's periodic images. Charges are Bader's, from critic2, and count the hole's own. They're only a rough guide to a shift, since a hole makes its atom's basin swell, and the border between two atoms of one element moves easily. So a species' gain of Bader electrons overstates what the hole draws from the slab, most of all where its atom is bonded to the surface. A bond here is a distance within about 0.4 Å of the sum of two covalent radii.", "scale": "The calculation gives only differences, so each functional is made to match one measured line of each element, which no shift depends on: Hf 4f7/2 at 14.2 eV from the Fermi level in hafnium (as given by the X-Ray Data Booklet); N 1s at 405.52 eV in NH3 gas (as given by Jana and Herbert, 2023); C 1s at 290.84 eV in CH4 gas (as given by Wang and Chong, 2025); Ni 2p3/2 at 852.8 eV from the Fermi level in NiAl (as given by Hsu et al., 1988); Al 2p3/2 at 72.7 eV from the Fermi level in aluminium (as given by Preobrajenski et al., 2021).", "known_errors": "Our lab check was on faces of metals, clean and with atoms or small molecules. r²SCAN missed 19 measured shifts of the substrate's own top atoms by 0.07 eV on average, or 20% of their mean size (RPBE by 0.06 eV and PBEsol by 0.06 eV), and by 0.1 at most, and had the right sign in 15 of the 15 of 0.2 eV or more. It missed 34 binding energies by 0.20 eV on average, or 0.05% (RPBE by 0.26 eV and PBEsol by 0.27 eV), and by 0.7 at most. In a change of those from one species or surface to another it missed by 0.29 eV, or 23% of the changes' mean size. That met our own marks. It had no case like this one, with such a species on this sort of substrate, so these values' errors may be larger. A transition metal's own line in a compound is less sure: r²SCAN missed 6 measured shifts of Ti, Cr, Fe and Co between gases by 0.45 eV on average, or 18% (HSE06 by 0.30 eV). The scale of Hf and Al is set in a metallic crystal, and carries over to other materials less well. On such scales r²SCAN's binding energies of gases were off from measurements by -0.1 to +0.1 eV for Sn, -1.2 to -0.3 eV for Ti, -1.1 to -0.3 eV for Cr, +0.3 to +0.4 eV for Fe and +0.2 to +0.9 eV for Co (at most 0.3%), and no other element was tested. A distance between such a line and another element's has that error too, and shifts between like compounds should be surer. On the molecules by which we chose the PAW files, r²SCAN's shifts differed on average from those of all-electron PySCF, whose whole core relaxes, by 0.04 eV for Hf (2%; 3 molecules; 0.25 eV in the final-state part alone), 0.04 eV for N (1%; 8 molecules; 0.02 eV in the final-state part alone), 0.05 eV for C (1%; 10 molecules; 0.03 eV in the final-state part alone), 0.08 eV for Ni (8%; 3 molecules; 0.23 eV in the final-state part alone) and 0.15 eV for Al (6%; 6 molecules; 0.09 eV in the final-state part alone). In tests on Al, Cu or Ru, a line moved by 0.02 eV on average and 0.07 at most with the holes twice as far apart, at the same coverage (6 holes, in PBEsol); by 0.01 eV on average and 0.02 at most with a finer k-mesh (6 holes, in PBEsol); by 0.04 eV on average and 0.14 at most with a cutoff of 600 eV and exact projectors (6 holes, in r²SCAN). At the top of a tall species the holes' distance moved one by 0.11 eV. No thicker slab of a metal was tested. No shift of a surface species from a free molecule was checked against measurements, and such a one also has the error of the face's vacuum level. The lines are for this coverage, and include the field of the species in the other cells. In three PBEsol tests outside metals, a quarter of the coverage moved a line by 0.14 to 0.37 eV, or 14 to 27% of the species' change to the vacuum level. A line also depends on its structure: bonds 0.02 Å shorter moved one molecule's Hf 4f by 0.22 eV.", "substrate": {"about": "Its own lines are of a hole in a supercell of 128 atoms of the bulk crystal, at the slab's calculated lattice. The scales' crystals have lattices of their own, so even a pure metal's line can differ a little from the one that sets its scale.", "binding_energy_eV": {"Ni 2p3/2": {"r²SCAN": 852.87, "RPBE": 852.87, "PBEsol": 852.87}, "Al 2p3/2": {"r²SCAN": 72.42, "RPBE": 72.48, "PBEsol": 72.46}}, "clean_face's_work_function_eV": {"r²SCAN": 4.83, "RPBE": 4.62, "PBEsol": 4.81}, "work_function_with_the_species_in_r²SCAN_eV": 3.41}, "lines": [{"line": "Hf 4f7/2", "atom": "Hf1", "which_is": "Hf in Hf(NMe2)4, bonded to 4 N, and to Ni of the surface", "atoms_like_it_with_itself": 1, "bond_lengths_ang": {"N": [2.03, 2.03, 2.34, 2.34], "surface Ni": [2.68]}, "height_over_the_clean_face's_outermost_heavy_atom_ang": 2.5, "binding_energy_eV": {"r²SCAN": 15.54, "RPBE": 15.43, "PBEsol": 15.3}, "shifts": [{"from": "free Hf(NMe2)4's Hf bonded to 4 N", "eV": {"r²SCAN": 0.17, "RPBE": 0.04, "PBEsol": 0.19}, "initial-state_part_in_r²SCAN_eV": 2.3, "final-state_part_in_r²SCAN_eV": -2.13}], "in_r²SCAN": {"bader_charge_without_and_with_the_hole_e": [2.25, 2.0], "species'_gain_of_bader_electrons_with_the_hole": 0.95, "correction_for_the_hole's_images_already_included_eV": -0.02}}, {"line": "N 1s", "atom": "N2", "which_is": "N in Hf(NMe2)4, bonded to 2 C and Hf, and to Al of the surface", "atoms_like_it_with_itself": 2, "bond_lengths_ang": {"C": [1.47, 1.48], "Hf": [2.34], "surface Al": [1.99]}, "height_over_the_clean_face's_outermost_heavy_atom_ang": 2.4, "binding_energy_eV": {"r²SCAN": 398.16, "RPBE": 398.2, "PBEsol": 398.34}, "shifts": [{"from": "free Hf(NMe2)4's N bonded to 2 C and Hf", "eV": {"r²SCAN": 0.03, "RPBE": -0.09, "PBEsol": 0.02}, "initial-state_part_in_r²SCAN_eV": 1.91, "final-state_part_in_r²SCAN_eV": -1.88}], "in_r²SCAN": {"bader_charge_without_and_with_the_hole_e": [-1.44, -1.3], "species'_gain_of_bader_electrons_with_the_hole": 0.46, "correction_for_the_hole's_images_already_included_eV": -0.04}}, {"line": "C 1s", "atom": "C3", "which_is": "C in Hf(NMe2)4, bonded to 3 H and N", "atoms_like_it_with_itself": 8, "bond_lengths_ang": {"H": [1.09, 1.1, 1.1], "N": [1.47]}, "height_over_the_clean_face's_outermost_heavy_atom_ang": 3.0, "binding_energy_eV": {"r²SCAN": 285.34, "RPBE": 285.34, "PBEsol": 285.31}, "shifts": [{"from": "free Hf(NMe2)4's C bonded to 3 H and N (the mean of 8 such atoms, at 290.92 eV in r²SCAN, which lie from 290.85 to 290.98)", "eV": {"r²SCAN": -0.75, "RPBE": -0.88, "PBEsol": -0.77}, "initial-state_part_in_r²SCAN_eV": 1.18, "final-state_part_in_r²SCAN_eV": -1.93}], "in_r²SCAN": {"bader_charge_without_and_with_the_hole_e": [0.28, -0.8], "species'_gain_of_bader_electrons_with_the_hole": 0.46, "range_of_the_like_atoms'_initial-state_shifts_from_this_one_eV": [-0.1, 0.32], "correction_for_the_hole's_images_already_included_eV": -0.06}}, {"line": "N 1s", "atom": "N4", "which_is": "N in Hf(NMe2)4, bonded to 2 C and Hf", "atoms_like_it_with_itself": 2, "bond_lengths_ang": {"C": [1.45, 1.45], "Hf": [2.03]}, "height_over_the_clean_face's_outermost_heavy_atom_ang": 3.8, "doubt": "With a hole in every cell the work function is under 2 eV, so the species probably draws too many electrons. In one such test, putting the holes twice as far apart cut those by 30%, and the line by 0.11 eV.", "binding_energy_eV": {"r²SCAN": 398.11, "RPBE": 398.15, "PBEsol": 398.3}, "shifts": [{"from": "free Hf(NMe2)4's N bonded to 2 C and Hf", "eV": {"r²SCAN": -0.03, "RPBE": -0.14, "PBEsol": -0.02}, "initial-state_part_in_r²SCAN_eV": 1.55, "final-state_part_in_r²SCAN_eV": -1.58}], "in_r²SCAN": {"bader_charge_without_and_with_the_hole_e": [-1.28, -1.19], "species'_gain_of_bader_electrons_with_the_hole": 0.58, "correction_for_the_hole's_images_already_included_eV": -0.13}}, {"line": "Ni 2p3/2", "atom": "Ni5", "which_is": "surface Ni bonded to 6 Al and 4 Ni, and to Hf of the species", "atoms_like_it_with_itself": 1, "bond_lengths_ang": {"Al": [2.42, 2.42, 2.48, 2.48, 2.52, 2.52], "Ni": [2.8, 2.8, 2.83, 2.84], "species Hf": [2.68]}, "height_over_the_clean_face's_outermost_heavy_atom_ang": -0.1, "binding_energy_eV": {"r²SCAN": 853.04, "RPBE": 853.0, "PBEsol": 852.98}, "shifts": [{"from": "the substrate's own line", "eV": {"r²SCAN": 0.17, "RPBE": 0.13, "PBEsol": 0.11}, "initial-state_part_in_r²SCAN_eV": 0.14, "final-state_part_in_r²SCAN_eV": 0.03}], "in_r²SCAN": {"bader_charge_without_and_with_the_hole_e": [-2.04, -1.28], "correction_for_the_hole's_images_already_included_eV": 0.0}}, {"line": "Al 2p3/2", "atom": "Al6", "which_is": "surface Al bonded to 6 Ni and 2 Al, and to N of the species", "atoms_like_it_with_itself": 2, "bond_lengths_ang": {"Ni": [2.52, 2.53, 2.54, 2.55, 2.8, 2.84], "Al": [2.88, 2.91], "species N": [1.99]}, "height_over_the_clean_face's_outermost_heavy_atom_ang": 0.4, "binding_energy_eV": {"r²SCAN": 72.62, "RPBE": 72.68, "PBEsol": 72.66}, "shifts": [{"from": "the substrate's own line", "eV": {"r²SCAN": 0.2, "RPBE": 0.2, "PBEsol": 0.2}, "initial-state_part_in_r²SCAN_eV": 0.25, "final-state_part_in_r²SCAN_eV": -0.05}], "in_r²SCAN": {"bader_charge_without_and_with_the_hole_e": [1.81, 0.49], "correction_for_the_hole's_images_already_included_eV": 0.0}}], "agreement_of_the_functionals": {"shifts_whose_sign_they_agree_on": 3, "shifts_whose_sign_they_disagree_on": 0, "other_shifts_within_0.1_eV_of_zero_in_one_or_more": 3, "their_mean_span": "0.10 eV, or 44% of the shifts' mean size"}, "clean_face's_top_atoms'_binding_energies_in_r²SCAN_eV": ["Al bonded to 6 Ni and 4 Al, 0.0 Å deep: 72.25", "Ni bonded to 6 Al and 4 Ni, 0.2 Å deep: 852.50", "Al bonded to 8 Ni and 6 Al, 2.1 Å deep: 72.27", "Ni bonded to 8 Al and 6 Ni, 2.1 Å deep: 852.83"], "structure": {"about": "In Å, with z along the outward normal. The atoms with lines are numbered, and the rest of the species and the slab's nearest atoms follow.", "cell_ang": [[11.43, 0.0, 0.0], [-5.715, 8.082, 0.0], [0.0, 0.0, 22.0]], "atoms": ["Hf1 0.00 0.00 0.00", "N2 1.21 -1.99 -0.19", "C3 2.50 -1.98 0.51", "N4 -1.38 -0.86 1.22", "Ni5 -0.01 -0.01 -2.68", "Al6 1.40 -2.04 -2.17", "C 2.78 1.24 0.92", "N 1.40 0.88 1.18", "C 1.03 1.32 2.51", "H 2.91 2.33 0.93", "H 3.46 0.81 1.67", "H 3.10 0.88 -0.07", "H 1.57 0.77 3.29", "H -0.04 1.19 2.70", "H 1.26 2.39 2.65", "C -0.51 3.15 0.34", "N -1.23 1.98 -0.19", "C -2.53 1.94 0.50", "H -0.51 3.14 1.43", "H 0.52 3.17 -0.01", "H -0.98 4.08 0.01", "H -3.18 1.17 0.08", "H -3.05 2.90 0.38", "H -2.40 1.75 1.57", "C 0.46 -3.15 0.34", "H 3.16 -1.22 0.09", "H 3.00 -2.94 0.40", "H 2.37 -1.77 1.58", "H -0.57 -3.17 -0.02", "H 0.93 -4.09 0.03", "H 0.44 -3.12 1.44", "C -1.01 -1.27 2.56", "C -2.75 -1.26 0.95", "H 0.06 -1.13 2.74", "H -1.56 -0.70 3.32", "H -1.23 -2.33 2.72", "H -3.44 -0.83 1.68", "H -3.07 -0.94 -0.05", "H -2.86 -2.36 0.99", "Al -1.42 2.02 -2.17", "Al -1.43 -0.02 -4.64", "Al 1.41 0.00 -4.64", "Al 1.43 2.01 -2.60", "Al -1.45 -2.03 -2.60", "Ni -0.01 -4.06 -2.77", "Ni 2.82 -0.02 -2.74", "Ni 2.85 -4.05 -2.76", "Ni 0.03 -2.02 -4.62", "Ni -0.05 2.01 -4.62", "Ni 2.81 -2.02 -4.63", "Ni -2.85 0.00 -2.74", "Al 4.28 -2.03 -2.58", "Ni 5.70 -4.05 -2.77", "Al -1.44 -6.07 -2.58", "Al 1.42 -6.07 -2.58", "Al 7.13 -2.03 -2.58", "Al 1.42 -4.06 -4.65"]}, "run_times": ["the ground state of a slab in VASP, in PBEsol and then RPBE and then r²SCAN (101 atoms): 2,307 s on 16 vCPUs (AMD EPYC).", "a core hole of a slab in VASP, in PBEsol and then RPBE and then r²SCAN, 6 runs (101 atoms): 1,268 to 4,381 s each on 16 vCPUs (AMD EPYC, Intel Xeon)."]}